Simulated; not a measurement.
{"step": "Ti(CH3)Br3* → TiBr3* + CH3*", "face": "γ-TiAl(110)", "about": "Part of a network of reactions for the thermal atomic layer deposition of TiAl on itself. The slab was cut from the crystal at rev-vdW-DF2's lattice (a = 2.808, c = 4.064 Å), and is 8.4 Å thick, with its lowest 57% of atoms held and Al outermost. Its indices are those of the usual four-atom cell, whose a is √2 times that one. In rev-vdW-DF2 it had the lowest surface energy, by only 1 to 3%, of 8 endings of 5 low-index faces that aren't polar, each in its smallest cell, at chemical potentials midway between those of the film's equilibria with its two neighbouring solids. In rev-vdW-DF2's tests of this slab with Cl, CO and an adatom, a finer k-mesh than the energies' moved an energy of adsorption by up to 0.02 eV (1.3%), a wider cell (where the site was the same) by 0.02 eV (1.4%), and more held layers by 0.09 eV (6.0%), where the percentages are of those energies' mean size. The film is taken to be this form of the crystal, though it may grow in another, or be amorphous. The clean slab has no moment in rev-vdW-DF2, but r²SCAN+rVV10 has a magnetic state that is 5 meV an atom lower, which isn't used.", "method": "Plane-wave PAW DFT in our DFT code. rev-vdW-DF2 made the structures and vibrations, from starts that learned potentials proposed, and r²SCAN+rVV10, optB88-vdW and RPBE are single points on those structures. optB88-vdW is close kin to rev-vdW-DF2, so their agreement shows little, and RPBE has no dispersion, so it binds large fragments too weakly. A star marks what is adsorbed. Each fragment is alone in its cell on a clean face, where a film that grows is crowded and rough. Energies are electronic, with no zero-point energy unless they say so. The slab is Al48Ti36, with its lowest 48 atoms held, in a cell of 1.37 nm² by 25 Å, with a dipole correction. Its k-mesh is 2×2 shifted for structures and 3×3 for energies, which are extrapolated from a Gaussian smearing of 0.2 eV. Each energy had a search for lower electronic states. rev-vdW-DF2's also tested for a magnet, and the other methods have spin only where it found one. Wavenumbers are with the slab held still, so by the reduced mass the stretch of a bond to one of its atoms is too low, by up to about half where that atom is much the lighter. Reactants and products are each at their lowest found, and apart, from runs that aren't among those timed here. Atoms count as bonded within 1.22 times the sum of their covalent radii plus 0.1 Å, and hollows of different stacking aren't told apart.", "search": "The learned potential PET-MAD began 18 scans and 40 guesses with the bonds half made, and refined the lowest, which it also tried at 24 other places. Another learned potential climbed from 32 copies of the lowest tops. DFT tried 3 of the lowest paths, and a lower one may exist. Moves between sites and conformers are taken to be faster than the step. One calculator jumped between all these structures, which is the likely cause of any warning on its trajectory's energy.", "known_errors": ["Against 15 barriers of small molecules on Ru, Rh, Ir and NiAl, derived from measurements (three are those of functionals that match molecular beams, one of them RPBE), the mean absolute error was 0.41 eV (46% of the mean size) in rev-vdW-DF2, 0.50 (55%) in r²SCAN+rVV10, 0.35 (39%) in optB88-vdW and 0.16 (18%) in RPBE. On average rev-vdW-DF2 put the 7 from the gas 0.56 eV (77%) too low, the 5 splittings on the surface 0.29 eV (31%) too low and the 3 recombinations 0.28 eV (22%) too high. In rev-vdW-DF2, 29 differences between them of over 0.2 eV (0.87 on average) were 58% off, and 86% had the right sign. So rev-vdW-DF2 missed our pass mark (0.2 eV and 25%, with differences under 50% off and 85% right in sign). RPBE met it. Trends between faces are barely tested. No measured case had a halogen, a precursor or a large ligand, or was on Mo or a silicide.", "In all 26 whole reactions that were checked against tabulated enthalpies (of metal halides, carbonyls and RuO₄), all four methods put the way from the gaseous precursor to the film too far uphill, by a mean 1.6 to 1.9 eV a molecule (47% to 57% of the mean size). Their spread doesn't show this error, and how it's shared among the steps is unknown.", "A random 162 steps were searched again on PET-MAD alone, about three times as hard and from another seed. In rev-vdW-DF2 its top was over 0.1 eV lower (about 14% of a typical barrier) in 24, and that much higher in 11. Only 10 of the lower ones were converged saddles that lead to the products, and those were at most 0.5 eV lower.", "As a test of the program alone, VASP made r²SCAN+rVV10 single points on the same structures for 1099 steps of smaller fragments without spin. Its barriers differed from our DFT code's by a mean 0.004 eV (0.6% of their mean size), and by at most 0.03."], "outcome": "The top is a saddle that was converged on DFT's forces, with a negative curvature along its mode. DFT relaxations from its two sides gave the structures before and after it. Those could stop at 0.05 eV/Å, so either may be a shelf and no true minimum.", "top_above_the_reactants_eV": {"rev-vdW-DF2": 0.62, "r²SCAN+rVV10": 0.68, "optB88-vdW": 0.62, "RPBE": 0.58, "range": "0.10 eV, 16% of their mean size (0.06 eV without RPBE)"}, "reaction_energy_eV": {"rev-vdW-DF2": 0.34, "r²SCAN+rVV10": 0.45, "optB88-vdW": 0.3, "RPBE": 0.06, "range": "0.39 eV, 136% of their mean size (0.15 eV without RPBE)", "signs": "agree"}, "rates": {"about": "By transition-state theory, at kT/h over the highest in free energy of the top and the two sides, with no tunnelling, diffusion or count of equivalent paths. Where two fragments meet, a constant is per site, and is to be multiplied by both coverages. The adsorbate's atoms vibrate harmonically on a rigid slab, with imaginary modes and those under 50 cm⁻¹ raised to that, which understates the entropy of what is loosely bound.", "°C": [200, 300, 400], "forward": {"rev-vdW-DF2_zero_point_change_to_the_top_eV": -0.05, "rev-vdW-DF2_prefactor_over_the_top_at_300_°C_per_s": "4.7e+13", "log10_rate_constant_per_s": {"rev-vdW-DF2": [7.5, 8.6, 9.4], "r²SCAN+rVV10": [6.9, 8.1, 9.0], "optB88-vdW": [7.5, 8.6, 9.4], "RPBE": [7.9, 9.0, 9.7], "range": [1.0, 0.9, 0.7], "range_without_RPBE": [0.6, 0.5, 0.4]}}, "backward": {"rev-vdW-DF2_zero_point_change_to_the_top_eV": -0.02, "rev-vdW-DF2_prefactor_over_the_top_at_300_°C_per_s": "9.2e+11", "log10_rate_constant_per_s": {"rev-vdW-DF2": [9.2, 9.7, 10.0], "r²SCAN+rVV10": [9.7, 10.1, 10.4], "optB88-vdW": [8.8, 9.3, 9.7], "RPBE": [6.6, 7.5, 8.2], "range": [3.1, 2.6, 2.2], "range_without_RPBE": [0.9, 0.8, 0.7]}}}, "in_rev-vdW-DF2": {"apart": {"Ti(CH3)Br3*": "Ti to 4 Al and 1 Ti; Br to 1 Al (×3); C to 1 Al", "TiBr3*": "Ti to 4 Al and 1 Ti; Br to 1 Al (×3)", "CH3*": "C to 1 Al"}, "along_the_path": {"before": {"eV_against_the_top_on_the_structures_mesh": -0.61, "parting_Ti1–C5_Å": 2.34, "bonded": "Ti to 4 Al and 1 Ti; Br to 1 Al (×3); C to 1 Al"}, "top": {"eV_against_the_top_on_the_structures_mesh": 0.0, "parting_Ti1–C5_Å": 3.69, "bonded": "Ti to 4 Al and 1 Ti; Br to 1 Al (×3); C to 2 Al"}, "after": {"eV_against_the_top_on_the_structures_mesh": -0.04, "parting_Ti1–C5_Å": 3.95, "bonded": "Ti to 4 Al and 1 Ti; Br to 1 Al (×3); C to 2 Al"}}, "at_the_top": {"bonds_to_the_slab_Å": {"Ti1–Ti(s)": [2.68], "Ti1–Al(s)": [2.83, 2.91, 2.93, 3.07], "Br2–Al(s)": [2.72], "Br3–Al(s)": [2.6], "Br4–Al(s)": [2.57], "C5–Al(s)": [2.11, 2.5]}, "own_bonds_Å": {"Ti1–Br2": 2.49, "Ti1–Br3": 2.54, "Ti1–Br4": 2.55, "C5–H6": 1.11, "C5–H7": 1.1, "C5–H8": 1.1}, "bader_charge_e": -1.7, "bader_charges_e": {"Ti1": 1.09, "Br2": -0.65, "Br3": -0.69, "Br4": -0.68, "C5": -0.77, "H6": -0.06, "H7": 0.03, "H8": 0.02}, "work_function_eV": {"clean": 4.29, "with_it": 4.49}, "d_band_centre_of_the_bonded_atoms_when_clean_eV": 1.13, "largest_move_of_a_slab_atom_Å": 0.17, "wavenumbers_cm-1": "60i 18 43 48 70 80 88 92 103 112 126 131 221 233 274 375 506 613 1183 1343 1378 2813 2933 3018", "structure_Å": "Ti1 0.00 0.00 1.51; Br2 -1.12 -1.93 2.61; Br3 2.04 0.98 2.68; Br4 -1.57 1.70 2.58; C5 2.51 -2.70 1.82; H6 2.11 -3.71 2.05; H7 1.98 -2.08 2.57; H8 3.58 -2.70 2.05; Ti(s) 0.08 -0.11 -1.17; Al(s) -2.02 -1.53 0.07; Al(s) 2.21 -1.56 0.06; Al(s) -2.06 1.31 0.08; Al(s) 2.25 1.24 0.10; Al(s) 2.14 -4.32 -0.05"}}, "doubts": ["Some of these results are doubtful; see the notes after them."], "notes_on_the_results": {"doubts": ["TiBr3* has a moment, but r²SCAN+rVV10 would make the whole slab a magnet. So that method ran without spin, and its energy includes rev-vdW-DF2's change with spin, of -0.00 eV.", "TiBr3* has a moment in RPBE that differs from rev-vdW-DF2's by over 2 μB, so that energy may include the slab's own magnetism."]}, "run_times": ["a search for a fragment's poses with the learned potential PET-MAD (92 atoms): 612 s on 16 vCPUs (AMD EPYC).", "a search for a step's saddles with the learned potential PET-MAD (92 atoms): 832 s on 16 vCPUs (Intel Xeon).", "rev-vdW-DF2 search for a saddle and its ends in our DFT code, with the learned potential PET-MAD choosing the steps, 2 runs (92 atoms): 672 to 3,228 s each on 16 vCPUs (AMD EPYC, Intel Xeon).", "rev-vdW-DF2 relaxation of a slab in our DFT code (84 atoms): 24 s on 16 vCPUs (AMD EPYC).", "rev-vdW-DF2 single point on a slab in our DFT code, with a search for lower electronic states, 3 runs (84 to 92 atoms): 22 to 270 s each on 16 vCPUs (AMD EPYC).", "r²SCAN+rVV10 single point on a slab in our DFT code, with a search for lower electronic states, 2 runs (84 to 92 atoms): 85 to 129 s each on 16 vCPUs (AMD EPYC).", "optB88-vdW single point on a slab in our DFT code, with a search for lower electronic states, 2 runs (84 to 92 atoms): 35 to 67 s each on 16 vCPUs (AMD EPYC).", "RPBE single point on a slab in our DFT code, with a search for lower electronic states, 2 runs (84 to 92 atoms): 26 to 31 s each on 16 vCPUs (AMD EPYC).", "searches for saddles and their ends with a learned potential, and not DFT (92 atoms): 50 s on one shared H100.", "rev-vdW-DF2 force constants of an adsorbate by finite differences in our DFT code, 2 runs (92 atoms): 406 to 1,629 s each on 16 vCPUs (Intel Xeon)."]}